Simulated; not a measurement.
{"formula": "EuY2Se4", "space_group": "Pnma", "property": "Mössbauer parameters", "of": {"nucleus": "151Eu"}, "method": {"name": "r²SCAN+rVV10", "program": "dft", "known_error": "In our tests its isomer shifts missed 26 measured ones by 1.3 mm/s on average, of a range of 14."}, "notes": ["The parameters are for atoms at rest. Velocities are for the γ ray of 21.54 keV. The coupling is eQVzz, for the ground level's tabulated quadrupole moment Q of +903 mb (Stone, IAEA, INDC(NDS)-0833, 2021).", "The isomer shift is against EuF₃, from the density at the nucleus by a straight line that is fitted to the measured shifts of 26 sites. It spreads the shifts of Eu(II) about half as widely again as they are measured. For Eu(III) it has held only in oxides and a fluoride. Beside Cl and Br, r²SCAN left that ion partly divalent, and its shift 4 mm/s too low. We haven't compared this nucleus's calculated couplings with measured ones.", "Spin–orbit coupling is left out, which can move the gradients at and beside Eu. In our tests it moved some heavy elements' by next to nothing, and Bi's in Bi₂Se₃ by over half.", "The gradients are those of the magnetic state, whose order, uneven filling of the orbitals or slight distortion can give a site a gradient or an asymmetry that the structure's symmetry forbids.", "The remaining notes are on the crystal's structure and ground state.", "r²SCAN can make the volume of a compound of divalent Eu 5% too small.", "r²SCAN puts europium's filled 4f states too high, so the real gap may be much wider than r²SCAN's.", "r²SCAN+rVV10 can choose the wrong magnetic order, or give one to a crystal that really has none."], "caution": "The crystal's structure or ground state is in some doubt; see the notes after the results.", "values": {"sites": {"Eu": {"isomer_shift_mm_per_s": -12.9, "quadrupole_coupling_mm_per_s": -2.74, "Vzz_1e21_V_per_m2": -2.18, "asymmetry": 0.76, "Vzz_axis": "along b"}}}, "structure": {"cell": {"a": 12.409, "b": 4.105, "c": 14.817}, "sites": [["Eu", "4c", 0.2419, 0.25, 0.1645], ["Y", "4c", 0.0656, 0.25, 0.3893], ["Y", "4c", 0.0832, 0.25, 0.9021], ["Se", "4c", 0.091, 0.25, 0.5793], ["Se", "4c", 0.2933, 0.25, 0.8223], ["Se", "4c", 0.3668, 0.25, 0.5312], ["Se", "4c", 0.475, 0.25, 0.2845]], "relaxed_in": "r²SCAN+rVV10", "starting_structure": "a calculated one from the Materials Project"}, "ground_state": {"method": "r²SCAN+rVV10", "program": "dft", "energy_above_hull_meV_per_atom": 0, "magnetic_order": "antiferromagnetic", "kind_of_order_is_decided_in_this_method": false}, "notes_on_the_results": {"notes": ["No hyperfine field is given, since in our tests at Eu and Gd its contact part was 3 to 8 times the whole measured field.", "The remaining notes are on the crystal's structure and ground state.", "Learned potentials relaxed some other structures of this formula and put them higher, and DFT didn't calculate them, so one may still be lower.", "The magnetic order is undecided, since the lowest states are too close to rank with confidence."]}, "run_times": {"this_property": ["r²SCAN+rVV10 single point with electric field gradients (28 atoms, 60 k-points, spin-polarised): 2.8 min on 16 vCPUs (AMD EPYC)."]}}